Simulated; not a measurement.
{"formula": "GaS", "space_group": "P6_3/mmc", "property": "sound speeds, the Debye temperature, and rough estimates of the thermal conductivity", "method": {"name": "Christoffel's equation for sound, starting from the crystal as relaxed in revTPSS", "program": "VASP 6.6.1", "in_general": "The elastic constants, from strained cells in the ground state's own method, give the speeds and the Debye temperature. Cahill's model gives the conductivity of a glass, and Slack's formula a rough one for the crystal, with no scattering calculated and the anharmonicity guessed from Poisson's ratio. In our test on 51 measured crystals, with r²SCAN's elastic constants, Slack's was typically off by a factor of 2.6, either way. The ground state's own program gives the stresses. Our own scripts fit the elastic constants to them, and apply the published formulas."}, "caution": "Some of these results are doubtful; see the notes after them.", "values": {"longitudinal_sound_speed_of_a_polycrystal_in_km/s": null, "shear_sound_speed_of_a_polycrystal_in_km/s": null, "Debye_mean_of_the_sound_speeds_in_km/s": null, "highest_sound_speed_in_any_direction_in_km/s": null, "lowest_sound_speed_in_any_direction_in_km/s": null, "acoustic_impedance_of_a_polycrystal_in_MRayl": null, "Debye_temperature_from_the_elastic_constants_in_K": null, "least_lattice_thermal_conductivity_at_300_K_by_Cahill's_model_in_W/(m_K)": null, "lattice_thermal_conductivity_at_300_K_by_Slack's_formula_in_W/(m_K)": null}, "structure": {"cell": {"a": 3.586, "c": 19.18}, "sites": [["Ga", "4f", "1/3", "2/3", 0.1863], ["S", "4f", "1/3", "2/3", 0.6291]], "relaxed_in": "revTPSS", "starting_structure": "a measured one from the Crystallography Open Database"}, "notes_on_the_results": {"notes": ["Sound, from the elastic constants by VASP's revTPSS: there are no speeds to give.", "Elastic constants in GPa (atoms relaxed under strains of about 1%, x along a and y in the plane of a and b): C₁₁ = 89.1, C₁₂ = 21.0, C₁₃ = 0.4, C₃₃ = 1.1, C₄₄ = 0.2.", "Hill's mean would give a bulk modulus of 12.9 GPa and a shear modulus of 9.0 GPa. Those may be far off, and don't count as results, since the strain ε₄ costs too little to tell whether the crystal is mechanically stable."], "on_the_method": {"caveats": ["Its layers, chains or molecules are all but unbound in this functional, so its volume probably depends on where the relaxation stopped."]}}, "run_times": {"this_calculation": ["The learned potential PET-OMat, finite-difference Hessian to precondition DFT's relaxation, 5 runs (8 atoms): 10 to 11 s each on 4 vCPUs (AMD EPYC), summing to 52 s.", "VASP, revTPSS relaxation in a fixed cell for the elastic constants, 5 runs (8 atoms, 128 k-points): from 76 s (2 steps) to 5.0 min (3 steps) on 16 vCPUs, summing to 15 min.", "Together these used 4.1 vCPU-hours."]}}